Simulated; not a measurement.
{"formula": "CsAgCrCl6", "space_group": "C2", "property": "orbital make-up of the electronic states", "method": {"name": "r²SCAN+U+rVV10 (U = 1 eV on Cr), with Löwdin's projections of the states", "program": "our DFT code", "known_error": "In our tests on eleven compounds of Cr to Ni, VASP's U, which acts on other orbitals than our DFT code's, gave the d states 1 to 9 points more of the valence edge, in one made the lowest empty state another band's, and moved the d states' centre up by up to 0.4 eV and the anion's p down by up to 0.6 in the five where those were compared, while another choice of orbitals often changes a share by 10 to 60% of itself."}, "notes": ["Our DFT code projects the states on free atoms' orbitals, made orthogonal by Löwdin's method, and our own script averages over energy, so counts and shares are approximate.", "A shell's centre is the mean energy of the middle 80% of its filled states, over all its element's atoms, and its marks are the means around their 10% and 90% points. Its count includes its share of the bonds, so a formally empty shell has one too.", "Energies are from the valence-band top, and states are counted down to −12 eV, or −17 for Cs 5p, Cr 3d and Cl 3p. A shell may have gaps between its marks, so its centre is a mean and needn't be a level. Weight in a distant band can pull a mark far out, and the centre too.", "The U lowers the filled states of the shell that it acts on and raises the empty ones, so these figures depend on its size.", "The shares of the highest filled and the lowest empty state are means over any states that are degenerate with them. Those within 0.3 eV can differ, since a flatter band nearby can outweigh that state.", "The rest of the states lies in shells that aren't named, such as most elements' outer s, or in no orbital, as between the atoms. Most metals' empty p shells aren't projected on, so their neighbours' counts and shares take in part of that weight.", "The empty d shell of Cs isn't projected on, so the other atoms' shares take in part of that weight.", "These states are calculated without spin–orbit coupling, which would split Cs 5p.", "The remaining notes are on the crystal's structure and ground state.", "r²SCAN+U+rVV10 can choose the wrong magnetic order, or give one to a crystal that really has none."], "caution": "The crystal's structure or ground state is in some doubt; see the notes after the results.", "structure": {"cell": {"a": 6.648, "b": 10.768, "c": 7.695, "beta": 92.21}, "sites": [["Cs", "2a", 0, 0, 0], ["Ag", "2b", 0, 0.6877, 0.5], ["Cr", "2b", 0, 0.3504, 0.5], ["Cl", "4c", 0.1264, 0.5138, 0.6843], ["Cl", "4c", 0.1436, 0.2097, 0.6949], ["Cl", "4c", 0.2011, 0.8495, 0.6581]], "relaxed_in": "r²SCAN+U+rVV10 (U = 1 eV on Cr)", "starting_structure": "a calculated one from the Alexandria database"}, "values": {"filled_shells": {"Cs 5p": {"electrons_per_atom": 6.0, "centre_eV": -6.73, "lower_mark_eV": -6.8, "upper_mark_eV": -6.3}, "Ag 4d": {"electrons_per_atom": 9.5, "centre_eV": -3.01, "lower_mark_eV": -4.5, "upper_mark_eV": -0.9}, "Cr 3d": {"electrons_per_atom": 4.4, "centre_eV": -2.36, "lower_mark_eV": -5.1, "upper_mark_eV": -0.6}, "Cl 3p": {"electrons_per_atom": 5.5, "centre_eV": -2.17, "lower_mark_eV": -4.1, "upper_mark_eV": -0.6}}, "shares_within_0.3_eV_of_the_valence_band_top_percent": {"Cl 3p": 73, "Ag 4d": 24, "Cr 3d": 2, "the rest": 2}, "shares_within_0.3_eV_of_the_conduction_band_bottom_percent": {"Cl 3p": 61, "Ag 4d": 35, "Cr 3d": 2, "the rest": 2}, "shares_of_the_highest_filled_state_percent": {"Cl 3p": 72, "Ag 4d": 24, "Cr 3d": 2, "the rest": 1}, "shares_of_the_lowest_empty_state_percent": {"Cl 3p": 60, "Ag 4d": 36, "Cr 3d": 2, "the rest": 3}}, "ground_state": {"method": "r²SCAN+U+rVV10", "program": "our DFT code", "energy_above_hull_meV_per_atom": 91, "magnetic_order": "antiferromagnetic"}, "notes_on_the_results": {"notes": ["The highest energy at which Cs 5p holds most of the states is −6.66 eV, and the next band begins 1.70 eV above that.", "The remaining notes are on the crystal's structure and ground state.", "The crystal has moments on Ag, which has no U, and in our tests on such compounds the gap in r²SCAN+U+rVV10 was typically a third of HSE06's."]}, "run_times": {"this_property": ["Our DFT code, r²SCAN+U+rVV10 single point with density of states (18 atoms, 80 k-points, 441-point k-mesh for the density of states, spin-polarised): 10 min on 16 vCPUs (Intel Xeon)."]}}